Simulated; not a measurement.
{"formula": "MnUO4", "space_group": "Imma", "property": "Bader charges", "method": {"name": "r²SCAN+U (U = 1.7 eV on Mn and 1 eV on uranium), with Bader's analysis of the density", "program": "our DFT code", "known_error": "In our tests on over 100 crystals, our DFT code's and VASP's mean charges of an element differed by 0.01 e in the median, and by about 0.3 e at most, in perchlorates, where our DFT code's match a calculation with all the electrons."}, "notes": ["A Bader charge is not an oxidation state: in a salt it's usually smaller, and in an alloy it also counts how the atoms share the space.", "Our own script averages the atoms' charges, and gives any maximum of the density on a bond between two like atoms of a non-metal or metalloid to those atoms.", "The values leave out spin–orbit coupling.", "The remaining notes are on the crystal's structure and ground state.", "In our tests on oxides of divalent Mn or Ni, the gap in r²SCAN with a U was mostly too narrow, by up to 1.8 eV.", "With spin–orbit coupling a gap in r²SCAN+U is usually too narrow, so it needn't be nearer the real one than the gap without.", "r²SCAN+U can choose the wrong magnetic order, or give one to a crystal that really has none."], "values": {"mean_charges_e": {"Mn": 1.63, "U": 3.01, "O": -1.16}, "mean_basin_volumes_Å3": {"Mn": 9.9, "U": 14.5, "O": 13.5}}, "structure": {"cell": {"a": 6.649, "b": 7.007, "c": 6.726}, "sites": [["Mn", "4a", 0, 0, 0], ["U", "4e", 0, 0.25, 0.4823], ["O", "8h", 0, 0.0137, 0.6907], ["O", "8i", 0.2063, 0.25, 0.0188]], "relaxed_in": "r²SCAN+U (U = 1.7 eV on Mn and 1 eV on uranium)", "starting_structure": "a measured one from the Crystallography Open Database"}, "ground_state": {"method": "r²SCAN+U", "program": "our DFT code", "energy_above_hull_meV_per_atom": 17, "magnetic_order": "ferromagnetic"}, "run_times": {"this_property": ["Our DFT code, r²SCAN+U single point with Bader charges (12 atoms, 256 k-points, spin-polarised): 52 s on 4 vCPUs (AMD EPYC)."]}}